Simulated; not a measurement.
{"formula": "Cu2HfSe3", "space_group": "C2/m", "property": "point defect", "of": {"defect": "interstitial Se"}, "method": {"name": "HSE06 supercell at one k-point, with the atoms held where r²SCAN left them after a search in PBEsol, and corrected for its size", "program": "VASP 6.6.1, with our DFT code for the band gap and the permittivities, and pydefect 0.10.1 for the correction"}, "notes": ["Charges from 0 to −2 were calculated, in a supercell of 48 atoms whose images lie 10.3 Å apart. There, at one mean-value k-point, away from Γ, VASP relaxed ten defect structures with PBEsol, and then, with r²SCAN, the best at each charge that the defect held. A relaxation stops, often at its first step in the second functional, once it is predicted to gain under 4 meV more in the first or 8 meV in the second, and that gain is counted. One that runs out of steps may have up to 50 meV left. The size correction (after Kumagai and Oba) uses a static permittivity of 10 to 22 by axis.", "Only its likeliest places were calculated, so a lower one may have been missed. Only the nearest neighbours are listed, so longer bonds may be left out.", "The remaining notes are on the crystal's structure and ground state.", "r²SCAN puts Cu's and Ag's filled d levels too high, so such a compound's gap is typically 0.6 to 1.1 eV too narrow, and can close."], "values": {"host_band_gap_eV": 1.27, "stable_charges": [0], "further_charges_may_be_stable": true, "transition_levels": []}, "structure": {"cell": {"a": 19.151, "b": 3.855, "c": 6.842, "beta": 96.83}, "sites": [["Cu", "4i", 0.045, 0, 0.1596], ["Cu", "4i", 0.2906, 0, 0.5587], ["Hf", "4i", 0.3524, 0, 0.9525], ["Se", "4i", 0.0848, 0, 0.8328], ["Se", "4i", 0.2459, 0, 0.2153], ["Se", "4i", 0.4161, 0, 0.6451]], "relaxed_in": "r²SCAN", "starting_structure": "a calculated one, made by putting other elements into a structure from the Materials Project or the Crystallography Open Database and relaxing it with the learned potential PET-OMat"}, "ground_state": {"method": "r²SCAN", "program": "our DFT code", "energy_above_hull_meV_per_atom": 0, "magnetic_order": "none"}, "notes_on_the_results": {"notes": ["VASP then ran HSE06 on two of the defect's structures and on the perfect cell, with the atoms held. Those are the states that were stable in r²SCAN or might become so, and the hybrid hasn't tested any other charge. The valence-band top is the perfect cell's highest level, moved by r²SCAN's step from its k-point to the true top, and the gap of 1.3 eV is HSE06's by our DFT code. These values leave out spin–orbit coupling, which narrows the ground state's gap by 0.04 eV.", "The defect is neutral at every Fermi level, with no level found in the gap. No positive state was found to be stable in the gap. No negative state was found to be stable in the gap (though the crossing (0/−1) lies only 0.38 eV inside the conduction band).", "Counting from the valence-band top, the study from r²SCAN's energies, in the same gap, has no level in the gap.", "At a charge of 0, it has 2 Cu at 2.35 to 2.54 Å, 1 Se at 2.41 Å and 2 Hf at 2.57 to 2.60 Å, and one Cu atom has moved 1.5 Å away from it.", "No run was made at a positive charge, since the search stops where PBEsol shows no level of the defect's own for more holes, so such a state isn't ruled out."], "on_the_method": {"known_error": "This sort of defect wasn't checked systematically, but donors' levels deeper than 0.1 eV were 0.3 eV from measured ones on average, and anion vacancies' 0.5 eV."}}, "run_times": {"this_property": ["Our DFT code, r²SCAN single point (12 atoms, 36 k-points): 31 s on 4 vCPUs (Intel Xeon).", "Our DFT code, HSE06 single point with band energies (12 atoms, 64 k-points, bands at 3 k-points): 5.1 min on 16 vCPUs (Intel Xeon).", "Our DFT code, r²SCAN single point with band energies (12 atoms, 100 k-points, bands at 4 k-points): 23 s on 4 vCPUs (Intel Xeon).", "Our DFT code, r²SCAN DFPT Γ-point phonons, permittivity and Born charges with their ground state (12 atoms, 135 k-points, 600-point k-mesh for the density and further k-points of its own for the field's response): 11 min on 16 vCPUs (Intel Xeon).", "pydefect, finite-size charge corrections, 7 runs: 1 to 3 s each on 4 vCPUs, summing to 15 s.", "Its runs, timed or not, include those on the perfect crystal, and the semilocal search for the defect's structures."]}}